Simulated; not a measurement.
{"formula": "Cs2TlVBr6", "space_group": "Fm-3m", "property": "refractive index and optical absorption", "method": {"name": "r²SCAN+U+rVV10 by independent particles, moved to HSE06's gap, without excitons, local fields, phonons or spin–orbit coupling", "program": "dft", "known_error": "We have no test on magnets, and in our tests on 54 other crystals with direct gaps over 1.2 eV, it missed the refractive index measured below the gap by 3% on average."}, "notes": ["In a magnet one shift for all transitions is crude, and those within an ion's own shell, which colour many such crystals, are missing. Its magnetic order, with its orbitals, has less symmetry than the given structure, and so adds to any difference between polarisations. Domains, or warmth, would average that part out. If p, d or f levels of Tl form a band edge, spin–orbit coupling mixes them, which can brighten a weak or forbidden transition, though not one that parity forbids, and can shrink the spread between polarisations.", "HSE06 can hold up moments and open a false gap in a compound that is really a metal, as many with one d electron or a mixed valence are.", "The onsets share the error of HSE06's gap. In our tests on 44 magnetic insulators of 3d metals, HSE06 missed the measured gap, mostly an edge of absorption, by 0.7 eV on average, and was usually too wide.", "The remaining notes are on the crystal's structure and ground state.", "In our tests on five chlorides and bromides, the gap in r²SCAN with a U was up to 1.5 eV too narrow.", "r²SCAN+U+rVV10 can choose the wrong magnetic order, or give one to a crystal that really has none."], "caution": "Some of these results are doubtful; see the notes after them.", "values": {"refractive_index_at_long_wavelengths": 1.97, "electronic_permittivity": 3.88, "refractive_index_at_589_nm": 2.08, "abbe_number": null, "onset_of_direct_absorption_at_1_per_μm_eV": 2.47, "onset_above_band_gap_eV": 0.17, "onset_of_direct_absorption_at_10_per_μm_eV": 3.54, "direct_absorption_at_589_nm_per_μm": 0, "efficiency_of_an_ideal_solar_cell_0.5_μm_thick_by_direct_absorption_percent": 6.2}, "structure": {"cell": {"a": 11.264}, "sites": [["Cs", "8c", 0.25, 0.25, 0.25], ["Tl", "4a", 0, 0, 0], ["V", "4b", 0.5, 0.5, 0.5], ["Br", "24e", 0.274, 0, 0]], "relaxed_in": "r²SCAN+U+rVV10 (U = 1 eV on V)", "starting_structure": "a calculated one from the Alexandria database"}, "ground_state": {"method": "r²SCAN+U+rVV10", "program": "dft", "energy_above_hull_meV_per_atom": 30, "magnetic_order": "antiferromagnetic"}, "notes_on_the_results": {"notes": ["Every transition is moved up by 0.83 eV, which makes the least direct gap 2.34 eV, as in HSE06. The band gap in HSE06 is 2.30 eV, and without phonons nothing is absorbed between the two.", "The transition across r²SCAN+U+rVV10's least direct gap is forbidden or nearly so: its Kane energy 2|p|²/m is under 0.01 eV. The first transition at that point whose mean Kane energy is 1 eV or more lies 1.20 eV higher.", "Some polarisation reaches 1 per μm at 2.44 eV, but from 2.56 to 3.16 eV none does, and only at 3.20 eV do they all. In between, the strongest absorption falls back to 0.26 per μm, at 2.74 eV.", "Up to 9 eV, the mean ε₂, smoothed by 0.1 eV, has peaks of 4.9 at 3.8 eV, 2.8 at 4.8 eV, 3.6 at 6.0 eV and 3.0 at 6.9 eV.", "The mean index rises by 0.0754 from 656 to 486 nm, for an Abbe number of 14.3, which doesn't count, since the crystal absorbs at or near those wavelengths.", "Sunlight (AM1.5G) offers 9.0 mA/cm² above the band gap of 2.30 eV, of which a film 500 nm thick on a mirror, with no reflection at its front, absorbs 3.4. With only the radiative loss of a perfect absorber with that gap, a film's efficiency would be 6.2%.", "The order of its spins splits polarisations that the given structure makes alike, so the spread of the onsets is unsure, and the birefringence may owe something to that order.", "A weaker band lies below the main absorption, and the onset at 1 per μm may be either's."]}, "run_times": {"this_property": ["HSE06 single point with band energies (20 atoms, 15 k-points, bands at 7 k-points, spin-polarised): 60 s on 32 vCPUs (Intel Xeon).", "r²SCAN+U+rVV10 single point with independent-particle optics (20 atoms, 64 k-points, 217 bands, k·p interpolation between the k-points, spin-polarised): 2.3 min on 16 vCPUs (Intel Xeon).", "r²SCAN+U+rVV10 single point with independent-particle optics (20 atoms, 64 k-points, 1 k-point for the optics, 51 empty bands, spin-polarised): 59 s on 16 vCPUs (Intel Xeon).", "Together these used 85 vCPU-minutes."]}}